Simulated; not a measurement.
{"formula": "AgAlO2", "space_group": "P6_3/mmc", "property": "point defect", "of": {"defect": "O vacancy"}, "method": {"name": "HSE06 supercell at one k-point, with the atoms held where r²SCAN left them after a search in PBEsol, and corrected for its size", "program": "VASP 6.6.1, with our DFT code for the band gap and the permittivities, and pydefect 0.10.1 for the correction", "known_error": "Seven anion vacancies' levels were 0.5 eV from measured ones on average."}, "notes": ["Charges from +2 to 0 were calculated, in a supercell of 96 atoms whose images lie 10.0 Å apart. There, at one mean-value k-point, away from Γ, VASP relaxed seven defect structures with PBEsol, and then, with r²SCAN, the best at each charge that the defect held. A relaxation stops, often at its first step in the second functional, once it is predicted to gain under 4 meV more in the first or 8 meV in the second, and that gain is counted. One that runs out of steps may have up to 50 meV left. The size correction (after Kumagai and Oba) uses a static permittivity of 8.1 to 11.0 by axis.", "The remaining notes are on the crystal's structure and ground state.", "r²SCAN puts Cu's and Ag's filled d levels too high, so such a compound's gap is typically 0.8 to 1.5 eV too narrow, and can close."], "caution": "Some of these results are doubtful; see the notes after them.", "structure": {"cell": {"a": 2.88, "c": 12.26}, "sites": [["Ag", "2c", "1/3", "2/3", 0.25], ["Al", "2a", 0, 0, 0], ["O", "4f", "1/3", "2/3", 0.0779]], "relaxed_in": "r²SCAN", "starting_structure": "a measured one from the Crystallography Open Database"}, "values": {"host_band_gap_eV": 2.84, "stable_charges": [2, 1, 0], "further_charges_may_be_stable": true, "transition_levels": [{"charges": "+2/+1", "above_valence_band_eV": 1.11, "below_conduction_band_eV": 1.74}, {"charges": "+1/0", "above_valence_band_eV": 1.62, "below_conduction_band_eV": 1.23}]}, "ground_state": {"method": "r²SCAN", "program": "our DFT code", "energy_above_hull_meV_per_atom": 0, "magnetic_order": "none"}, "notes_on_the_results": {"notes": ["VASP then ran HSE06 on three of the defect's structures and on the perfect cell, with the atoms held. Those are the states that were stable in r²SCAN or might become so, and the hybrid hasn't tested any other charge. The valence-band top is the perfect cell's highest level, moved by r²SCAN's step from its k-point to the true top, and the gap of 2.8 eV is HSE06's by our DFT code.", "As the Fermi level rises through the gap, the defect's charge goes from +2 to +1, then 0. (+2/+1) lies 1.11 eV above the valence-band top and 1.74 eV below the conduction-band bottom. (+1/0) lies 1.62 eV above the valence-band top and 1.23 eV below the conduction-band bottom. No negative state was found to be stable in the gap.", "Counting from the valence-band top, the study from r²SCAN's energies, in the same gap, has (+2/+1) at 1.22 eV; (+1/0) at 1.68 eV.", "At a charge of +2, its 3 nearest Al (at first 1.92 Å away) move about 0.25 Å outwards, and its nearest Ag (at first 2.11 Å away) moves about 0.05 Å inwards. At a charge of +1, with one unpaired electron, its 3 nearest Al (at first 1.92 Å away) move about 0.15 Å outwards, and its nearest Ag (at first 2.11 Å away) moves about 0.2 Å inwards. At a charge of 0, its 3 nearest Al (at first 1.92 Å away) move about 0.1 Å outwards, and its nearest Ag (at first 2.11 Å away) moves about 0.6 Å inwards.", "No run was made at a negative charge, since the search stops where PBEsol shows no level of the defect's own for more electrons, so such a state isn't ruled out.", "HSE06 often makes so wide a gap too narrow, by a few tenths of an eV or, in the widest, by over 2 eV, so levels may lie further from one edge or both than is given, and one just inside the true gap may be missed."]}, "run_times": {"this_property": ["Our DFT code, r²SCAN single point (8 atoms, 128 k-points): 5 s on 4 vCPUs (AMD EPYC).", "Our DFT code, HSE06 single point with band energies (8 atoms, 128 k-points, bands at 2 k-points): 14 s on 16 vCPUs (AMD EPYC).", "Our DFT code, r²SCAN single point with band energies (8 atoms, 300 k-points, bands at 4 k-points): 5 s on 4 vCPUs (AMD EPYC).", "Our DFT code, r²SCAN DFPT Γ-point phonons, permittivity and Born charges with their ground state (8 atoms, 300 k-points, further k-points of its own for the field's response): 13 s on 16 vCPUs (AMD EPYC).", "pydefect, finite-size charge corrections, 8 runs: 2 to 3 s each on 4 vCPUs, summing to 22 s.", "Its runs, timed or not, include those on the perfect crystal, and the semilocal search for the defect's structures."]}}